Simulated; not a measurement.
{"formula": "TiMnCo2Ir2In2", "space_group": "P-4m2", "property": "magnetic moments under pressure", "method": {"name": "r²SCAN, from cells of slightly less and more volume with the shape and atoms relaxed, at 0 K", "program": "dft", "known_error": "In our tests of r²SCAN on three strongly magnetic metals, the net moment's fall with pressure was within 12% of the measured one in two of them, but three times too small in YFe₂, and in 29 crystals whose d ln m/d ln V was 1 or more, another meta-GGA found no magnetic order in half, and typically differed by a factor of two in the rest."}, "notes": ["The values leave out spin–orbit coupling.", "The remaining notes are on the crystal's structure and ground state.", "r²SCAN puts the magnetic metals Cr, Fe and Co too low in energy beside many of their compounds, so one that has been made can seem unstable, most of all where that element is among its competing phases.", "r²SCAN can give a metal moments that are too large, or that the real one lacks, and can choose the wrong order."], "structure": {"cell": {"a": 4.348, "c": 6.287}, "sites": [["Ti", "1a", 0, 0, 0], ["Mn", "1c", 0.5, 0.5, 0.5], ["Co", "2g", 0, 0.5, 0.2521], ["Ir", "2g", 0, 0.5, 0.7523], ["In", "1b", 0.5, 0.5, 0], ["In", "1d", 0, 0, 0.5]], "relaxed_in": "r²SCAN", "starting_structure": "a calculated one from the Open Quantum Materials Database"}, "values": {"log_moment_slope_with_log_volume": 0.98, "hydrostatic_bulk_modulus_GPa": 173}, "ground_state": {"method": "r²SCAN", "program": "dft", "energy_above_hull_meV_per_atom": 76, "magnetic_order": "ferromagnetic"}, "notes_on_the_results": {"notes": ["With 2% less and more volume (steps of 0.02 in ln V), and the shape and atoms relaxed, in the same magnetic order, the pressure changes by +3.63 and −3.28 GPa, which is a bulk modulus of 173 GPa. Each 1% of volume changes a by 0.35% and c by 0.30%.", "The integral of the spin density's size, which is 1.02 μB per atom, changes by −1.97% when squeezed and by +1.97% when stretched, so d ln m/d ln V is 0.98. The net moment changes by −0.056 and +0.062 μB per formula unit."]}, "run_times": {"this_property": ["r²SCAN relaxation in a fixed cell, 5 runs (8 atoms, 720 k-points, spin-polarised): from 25 s (2 steps) to 43 s (3 steps) on 16 vCPUs (Intel Xeon), summing to 2.9 min."]}}